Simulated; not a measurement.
{"material": "amorphous Si₈₈B₆Ca₆ oxynitride with 68% N", "nominal_atomic_percent": {"B": 2.47, "Ca": 2.47, "N": 39.96, "O": 18.81, "Si": 36.28}, "how_its_cells_were_made": "The learned potential PET-MAD-S 1.6 cooled 6 melts of about 102 atoms (starting temperature 4000 to 4300 K) at 110 to 120 K/ps, with its pressure corrected to DFT's, to 45% of their starting temperature, and then to 300 K in a few ps. VASP, in r²SCAN+rVV10 without spin, then relaxed each glass's atoms and volume at 0 K. Springs kept the hot anions from pairing. So fast a quench leaves more disorder than a real glass has, and the composition may really crystallise or unmix.", "caution": "Some of these results are doubtful; see the notes after them.", "cell": "Number 5 of 6. One cell's values scatter about the glass's.", "atoms_in_the_cell": {"B": 3, "Ca": 2, "N": 41, "O": 19, "Si": 37}, "structure": {"method": "A learned potential's quench, last relaxed in r²SCAN+rVV10 by our DFT code.", "cubic_cell_side_angstrom": 10.561, "positions_angstrom": {"B": [[1.56, 5.09, 8.63], [7.49, 2.0, 1.94], [5.07, 0.76, 8.91]], "Ca": [[7.66, 9.52, 7.88], [4.9, 1.86, 5.82]], "N": [[7.06, 8.58, 0.93], [9.59, 10.34, 4.47], [1.16, 4.87, 10.01], [6.96, 3.18, 1.26], [1.49, 10.37, 9.07], [4.91, 7.04, 0.56], [9.13, 4.15, 10.37], [6.03, 3.74, 4.77], [7.79, 1.84, 3.38], [6.13, 0.26, 9.67], [1.47, 5.03, 4.2], [10.01, 6.21, 5.53], [2.46, 2.39, 9.74], [7.89, 8.07, 6.32], [6.48, 5.24, 9.81], [8.18, 4.57, 3.13], [3.57, 8.56, 3.35], [2.08, 9.17, 1.16], [0.42, 0.88, 0.74], [2.96, 0.94, 2.34], [9.45, 9.38, 1.84], [7.72, 0.84, 1.03], [0.88, 7.76, 3.49], [6.92, 0.31, 5.77], [10.43, 5.67, 1.78], [7.11, 6.22, 4.87], [4.23, 1.29, 8.09], [5.18, 8.29, 5.63], [7.62, 6.11, 1.35], [7.07, 9.61, 3.55], [1.23, 2.1, 4.22], [7.74, 2.6, 9.08], [8.86, 7.57, 3.42], [6.16, 5.7, 7.07], [3.45, 3.3, 4.11], [5.18, 5.0, 2.42], [1.13, 0.11, 6.2], [1.85, 3.56, 1.82], [2.6, 6.29, 1.94], [8.33, 3.83, 5.73], [8.94, 10.52, 9.58]], "O": [[3.81, 9.0, 9.49], [4.81, 3.7, 8.19], [4.2, 6.4, 8.59], [5.06, 10.31, 1.63], [6.28, 7.86, 9.22], [2.34, 7.33, 5.56], [0.55, 3.7, 6.18], [2.51, 4.37, 8.08], [9.45, 4.5, 7.85], [10.54, 8.55, 7.75], [0.97, 6.08, 7.85], [0.99, 10.24, 3.26], [4.25, 5.97, 4.66], [2.84, 2.7, 6.48], [9.8, 6.77, 9.78], [1.62, 7.73, 9.59], [3.74, 4.56, 0.2], [10.51, 2.15, 8.82], [4.72, 0.1, 4.31]], "Si": [[9.8, 4.59, 6.26], [3.81, 7.55, 4.82], [1.04, 6.58, 4.81], [1.39, 5.11, 2.5], [6.82, 4.73, 2.07], [10.24, 9.01, 3.34], [1.57, 0.13, 1.78], [6.36, 10.11, 0.73], [10.23, 5.4, 0.09], [2.45, 2.45, 3.01], [4.65, 4.52, 3.98], [7.69, 1.09, 9.79], [2.27, 9.13, 10.0], [9.36, 3.3, 8.92], [0.57, 0.6, 4.72], [5.36, 5.19, 8.48], [2.27, 7.91, 2.41], [7.42, 3.89, 10.27], [7.92, 8.69, 2.4], [6.64, 6.97, 0.18], [8.92, 5.98, 2.5], [0.35, 7.28, 8.72], [7.73, 3.35, 4.2], [8.56, 7.09, 5.12], [4.66, 7.62, 9.54], [1.09, 1.39, 9.72], [2.31, 3.78, 0.17], [6.88, 4.82, 5.82], [5.98, 9.7, 4.93], [6.44, 7.18, 6.15], [3.32, 2.87, 8.12], [1.88, 3.41, 5.24], [7.96, 0.33, 4.38], [4.04, 10.21, 2.89], [4.1, 5.74, 1.28], [9.43, 0.02, 0.65], [0.83, 9.93, 7.57]]}}, "density": {"method": "The volume that VASP's r²SCAN+rVV10 gave after the learned potential's quench.", "known_error": "It was 4% from the measured density (root mean square) in 45 oxide glasses and dense films.", "g_per_cm3": 2.86}, "thermal_conductivity": {"method": "Calculated by the harmonic theory of Allen and Feldman, in r²SCAN+rVV10 without spin, by our plane-wave PAW DFT code. That relaxed the cell's atoms again at its volume, to 0.003 eV/Å, and found its force constants by perturbation theory, at 500 eV and Γ. They were interpolated to 4×4×4 wavevectors, with the long-ranged forces of the Born charges. A mode's diffusivity sums its couplings to the others by the heat flux, and we gave that sum's delta function a Gaussian's standard deviation of 1.7 meV, which is four spacings of the lower half of the modes. The modes have Bose–Einstein statistics, and the structure is frozen at every temperature. Anharmonicity, the long free paths of sound waves, any electrons' heat and a film's interfaces are left out.", "known_error": "It usually reads low, and it failed its check on films. For about 55 bulk oxide glasses at room temperature, it gave a median 0.8 of the measured value, and 0.65 to 1.1 for eight in ten. About a quarter of those were measured as diffusivities, which we multiplied by our own heat capacities. For 19 oxide and nitride films the median was 0.8 too, but that range was 0.5 to 1.6, and it predicted the changes between one laboratory's films no better than assuming none. In–Zn and In–Ga–Zn oxides read 0.45 to 0.75, and no oxide of Hf or Zr could be checked. Other temperatures are nearly unchecked, and the cold values can be much lower still, as Si₃N₄'s was at 100 K.", "cautions": ["Some of these results are doubtful; see the notes after them."], "at_300_k_w_per_m_k": 1.14, "along_x_y_and_z_at_300_k_w_per_m_k": [1.2, 1.23, 0.996], "by_temperature_w_per_m_k": {"100 K": 0.431, "150 K": 0.684, "200 K": 0.881, "250 K": 1.03, "300 K": 1.14, "400 K": 1.3, "500 K": 1.39, "600 K": 1.45}, "notes_on_the_results": {"cautions": ["In this cell, halving or doubling the Gaussian changes the value at 100 K by 12%."]}}, "dielectric_response": {"method": "Perturbation theory in r²SCAN+rVV10 by our DFT code, on a shifted 2×2×2 mesh, with the ions' part from the harmonic modes at Γ. One soft mode can dominate that part in a cell.", "known_error": "These weren't themselves checked against measurements. In 356 oxide cells both constants were a median 2% above those of a method in VASP, whose static constant erred by about 25% against measured oxides. That one was 1.6 to 1.8 times too high for five of nine films with much La or Zr, and only 0.4 to 0.6 of the four highest measured constants, those of Nb₂O₅, SrTa₂O₆, LaLuO₃ and a bismuth borate.", "electronic_dielectric_constant": 3.53, "static_dielectric_constant": 7.38, "mean_born_charges_e": {"B": 1.92, "Ca": 2.53, "N": -2.28, "O": -1.92, "Si": 3.22}}, "notes_on_the_results": {"caution": ["In this cell, as last relaxed in r²SCAN+rVV10 by our DFT code, boron has only two neighbours within 2 Å at 1 of 3 sites. The learned potential's fast quench often leaves such atoms, which a real glass needn't have. In r²SCAN+rVV10, cells with them typically have a harmonic mode at 1,800 to 2,100 cm⁻¹, which cells without them lack."]}, "run_times": ["r²SCAN+rVV10 relaxation, perturbation theory with a field and Allen–Feldman sums in our DFT code (102 atoms): 486 s on 16 vCPUs (AMD EPYC)."]}